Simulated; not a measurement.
{"material": "amorphous SiO₂/largely crystalline HfO₂ with an oxide layer of U", "family": "dipole layers between amorphous silica and largely crystalline hafnia", "design": {"dopant": "U", "codopant": null, "share": 50}, "added_cations_1e14_per_cm2": {"U": 7.26}, "method": "Learned potentials made this structure. NEP89 quenched the two films, and PET-MAD relaxed them, and then, with every mass set to 25 u, melted the middle of the stack at 5000 K, held it at 3200 K for 4.5 ps, cooled it to 1400 K in 9 ps and then to 100 K, and relaxed it. r²SCAN at 500 eV (PAW, Γ point, dipole correction) then relaxed it for up to 12 steps, towards 0.12 eV/Å. Atoms tagged 0 stayed where the potentials put them, and those tagged 2 moved as one body. The undoped stacks' and crystalline oxides' values were calculated beforehand in the DFT code, with the same PAW files. A threshold shift is the vacuum step of a blank, which is the same stack with a layer of HfO₂, less this stack's.", "check_against_measurements": "This method missed its check: for six elements, differences between mean shifts were 0.32 V off, where 0.25 was allowed and predicting no change gives 0.44. That supports a large change's direction, and not its size. The other quantities are unchecked. No measured shift was compared for U.", "limits": "There is no silicon channel, gate metal or fixed charge, and the layer was put at the interface by hand. The potentials have no explicit long-range electrostatics. PET-MAD's energies favour large dipoles more than r²SCAN's do, so it probably exaggerates differences between layers. The slab's free faces can set its gap. The melt's height is fixed by an assumed volume for each oxide, which the added thickness mostly repeats.", "note": "This is one small glass. Its step scatters from glass to glass by 0.6 to 1.2 V, depending on the layer, so only the mean of many is a prediction. A state's shares are as the DFT code divides it among the atoms, and another division would give other shares.", "zero_of_the_shifts": "The blank only adds HfO₂ to HfO₂, which should shift nothing, yet its vacuum step lies 0.26 ± 0.05 V from that of the stack with no layer, for an unknown cause. So the zero of these shifts is unsure by about that much, and those from the blank were mostly more negative than the measured ones.", "threshold_shift_of_all_cells_V": {"mean": -0.264, "standard_error": 0.067, "cells": 119, "mean_from_the_stack_with_no_layer": -0.005}, "left_out_of_the_mean_because": "the gap was under 0.2 eV", "r2SCAN": {"vacuum_step_hafnia_less_silica_eV": -1.815, "slab_gap_eV": 0.03, "highest_filled_state_shares": {"O": 0.95, "Si": 0.05, "Hf": 0.0, "U": 0.0}, "lowest_empty_state_shares": {"O": 0.1, "Si": 0.0, "Hf": 0.01, "U": 0.89}, "threshold_shift_V": 0.271, "largest_force_left_eV_per_angstrom": 0.09, "dopants": {"U": {"effective_coordination_number": 4.45, "oxygen_bond_angstrom": 2.017, "share_of_its_oxygens_on_Si": 0.14, "share_of_its_oxygens_on_Hf": 0.71}}, "Si_O_Si_bridges": 41, "oxygens_on_one_Si": 14, "O_O_bonds": 0}, "structure_from_the_learned_potentials": {"cell_angstrom": [10.5, 10.5, 31.0], "elements": "O Si Si Si O O O Si O O O O O O O Si O O Si Si O O Si O O Si O O Si O Si O Si O Si O O O Si O O O O O Si Si O O O Si O O O O Si O O Si O O O O O Si O Si O Si Si Si O O O O O Hf O Hf O O Hf Hf Hf Hf Hf O O O Hf O O O O Hf O Hf O O O O O O O O O O O O O Hf O Hf Hf O Hf Hf O O O O Hf Hf O O O Hf O O Hf O Hf Hf Hf O O O Hf O O O O Hf O O O O O O O O O U O U O O O O O O U U O U U O O O O O O O O O U U", "tags": "11101010011010101100010010001110100001111110111101101010100001010011101011112111111121212122222122121222122212212221111121112221112222112212212111111111111111111111111111111111", "positions_angstrom": [[5.845, 2.8, 17.185], [5.951, 8.656, 10.455], [0.879, 7.741, 12.042], [6.634, 8.382, 7.637], [8.482, 9.489, 13.714], [3.826, 2.789, 8.952], [7.03, 9.125, 11.599], [9.465, 2.589, 8.404], [0.504, 2.255, 7.94], [5.492, 9.28, 14.967], [10.048, 8.24, 11.179], [0.215, 10.23, 7.898], [0.341, 10.344, 14.446], [9.564, 5.928, 6.217], [4.53, 9.311, 10.6], [0.152, 10.073, 6.262], [1.795, 3.77, 13.498], [6.956, 4.917, 11.604], [8.408, 1.641, 5.968], [4.251, 2.934, 7.412], [5.741, 6.997, 7.638], [2.937, 9.844, 14.751], [5.97, 5.375, 7.559], [7.142, 5.053, 6.496], [5.908, 7.007, 10.482], [5.689, 0.572, 6.23], [8.088, 7.968, 7.093], [10.138, 7.206, 8.527], [10.178, 1.361, 10.925], [1.246, 6.69, 10.801], [5.935, 5.407, 10.447], [8.391, 1.663, 7.602], [4.075, 3.166, 10.506], [6.766, 9.087, 9.079], [2.854, 0.858, 6.275], [1.548, 0.157, 5.603], [4.211, 0.313, 5.56], [0.995, 0.816, 10.114], [10.229, 6.986, 10.115], [4.845, 0.586, 13.172], [4.486, 4.725, 10.69], [9.232, 4.572, 12.861], [2.663, 2.898, 11.206], [4.683, 4.481, 7.112], [8.372, 5.586, 11.987], [4.497, 10.479, 14.606], [0.237, 7.876, 16.515], [9.278, 2.3, 9.967], [3.076, 2.492, 6.35], [5.816, 1.751, 12.62], [9.112, 5.908, 10.564], [6.43, 4.784, 8.995], [4.372, 1.092, 15.748], [9.149, 4.119, 8.008], [0.007, 9.181, 17.478], [2.651, 0.53, 7.886], [1.721, 9.021, 12.538], [9.586, 7.378, 6.994], [9.504, 0.503, 5.569], [8.792, 3.213, 5.569], [6.974, 1.133, 5.379], [5.244, 2.27, 11.203], [6.045, 9.573, 6.724], [1.739, 10.196, 13.664], [5.433, 1.809, 7.266], [8.686, 4.574, 6.514], [9.333, 0.128, 11.475], [8.004, 10.18, 12.261], [1.783, 2.533, 12.487], [1.196, 0.878, 8.519], [7.297, 1.105, 12.535], [10.424, 8.464, 6.097], [8.535, 2.688, 22.035], [9.946, 5.629, 20.665], [2.564, 5.166, 21.259], [9.854, 1.252, 15.659], [10.196, 1.305, 23.806], [3.068, 3.31, 21.457], [4.915, 7.372, 21.889], [3.342, 9.101, 20.526], [2.78, 0.754, 16.871], [10.188, 3.686, 21.302], [10.353, 7.666, 20.624], [6.736, 7.222, 21.031], [6.696, 5.084, 25.194], [0.991, 3.206, 19.705], [4.948, 9.036, 25.559], [5.418, 8.08, 17.416], [4.948, 7.668, 24.088], [5.299, 0.045, 21.862], [3.192, 3.833, 23.608], [6.696, 6.551, 23.8], [10.2, 3.833, 23.612], [10.196, 5.082, 25.197], [3.194, 1.304, 23.803], [3.254, 6.893, 20.614], [4.943, 3.786, 25.559], [1.449, 9.032, 25.56], [8.859, 3.302, 19.743], [10.195, 6.552, 23.804], [9.673, 3.156, 14.962], [1.448, 3.786, 25.571], [1.445, 0.975, 25.621], [8.446, 0.979, 25.62], [1.37, 9.99, 17.691], [8.442, 6.23, 25.618], [6.703, 3.831, 23.611], [4.947, 0.977, 25.613], [4.203, 3.189, 19.749], [4.947, 2.418, 24.088], [6.704, 9.081, 23.605], [1.569, 6.531, 17.341], [1.446, 7.667, 24.086], [1.445, 6.229, 25.618], [8.447, 7.669, 24.086], [0.218, 4.696, 14.196], [3.073, 7.289, 16.409], [6.459, 9.0, 19.867], [8.554, 7.797, 21.705], [1.476, 7.811, 21.909], [10.196, 10.329, 25.192], [7.568, 2.307, 18.198], [4.969, 5.248, 16.642], [7.29, 5.326, 21.131], [3.198, 6.553, 23.804], [6.698, 10.332, 25.19], [10.198, 9.082, 23.604], [0.387, 9.837, 20.774], [6.81, 3.371, 21.251], [10.314, 5.235, 18.093], [1.445, 2.42, 24.095], [8.448, 2.422, 24.093], [3.195, 10.329, 25.19], [8.451, 3.787, 25.57], [2.247, 1.106, 13.076], [1.276, 2.559, 22.059], [3.195, 5.081, 25.195], [6.7, 1.303, 23.801], [7.55, 6.941, 18.99], [4.948, 6.229, 25.621], [8.45, 9.036, 25.562], [8.482, 5.138, 18.991], [3.195, 9.081, 23.603], [8.073, 4.161, 17.175], [4.986, 2.815, 22.018], [4.605, 6.745, 14.022], [1.55, 7.252, 19.31], [2.972, 1.101, 20.872], [8.181, 6.924, 12.945], [9.313, 9.95, 16.67], [7.098, 0.21, 17.906], [9.12, 7.779, 14.572], [6.838, 5.333, 14.879], [7.236, 3.604, 15.258], [7.732, 1.785, 15.751], [5.987, 2.94, 13.717], [1.202, 4.85, 16.041], [2.508, 4.911, 18.19], [9.673, 8.613, 18.811], [6.668, 1.681, 19.99], [4.996, 0.24, 20.124], [0.941, 3.46, 17.712], [9.388, 6.065, 15.252], [7.38, 8.807, 17.974], [2.008, 10.056, 21.723], [4.275, 0.228, 18.402], [9.689, 2.043, 17.591], [0.45, 6.91, 13.404], [4.626, 6.108, 19.461], [2.84, 2.491, 17.765], [1.244, 1.801, 16.056], [6.616, 4.065, 19.186], [7.587, 7.866, 16.147], [0.22, 2.284, 12.114], [4.62, 4.236, 18.203], [5.044, 7.319, 15.651]]}, "structure_after_r2SCAN": {"cell_angstrom": [10.5, 10.5, 31.0], "elements": "O Si Si Si O O O Si O O O O O O O Si O O Si Si O O Si O O Si O O Si O Si O Si O Si O O O Si O O O O O Si Si O O O Si O O O O Si O O Si O O O O O Si O Si O Si Si Si O O O O O Hf O Hf O O Hf Hf Hf Hf Hf O O O Hf O O O O Hf O Hf O O O O O O O O O O O O O Hf O Hf Hf O Hf Hf O O O O Hf Hf O O O Hf O O Hf O Hf Hf Hf O O O Hf O O O O Hf O O O O O O O O O U O U O O O O O O U U O U U O O O O O O O O O U U", "tags": "11101010011010101100010010001110100001111110111101101010100001010011101011112111111121212122222122121222122212212221111121112221112222112212212111111111111111111111111111111111", "positions_angstrom": [[6.004, 2.636, 17.136], [6.042, 8.652, 10.495], [0.997, 7.695, 11.988], [6.634, 8.382, 7.637], [8.469, 9.48, 13.793], [3.826, 2.789, 8.952], [7.246, 9.028, 11.554], [9.465, 2.589, 8.404], [0.504, 2.255, 7.94], [5.396, 8.854, 14.551], [10.151, 8.237, 11.182], [0.215, 10.23, 7.898], [0.366, 10.069, 14.43], [9.564, 5.928, 6.217], [4.687, 9.375, 10.82], [0.152, 10.073, 6.262], [1.886, 3.707, 13.527], [6.99, 4.952, 11.619], [8.408, 1.641, 5.968], [4.251, 2.934, 7.412], [5.741, 6.997, 7.638], [2.948, 9.844, 14.766], [5.97, 5.375, 7.559], [7.142, 5.053, 6.496], [5.925, 7.009, 10.484], [5.689, 0.572, 6.23], [8.088, 7.968, 7.093], [10.138, 7.206, 8.527], [10.203, 1.387, 10.934], [1.313, 6.658, 10.736], [5.96, 5.411, 10.45], [8.391, 1.663, 7.602], [4.124, 3.148, 10.501], [6.766, 9.087, 9.079], [2.854, 0.858, 6.275], [1.548, 0.157, 5.603], [4.211, 0.313, 5.56], [1.0, 0.817, 10.118], [10.277, 6.973, 10.106], [4.809, 0.635, 13.274], [4.522, 4.708, 10.71], [9.207, 4.52, 12.96], [2.732, 2.848, 11.223], [4.683, 4.481, 7.112], [8.42, 5.56, 12.035], [4.58, 10.23, 14.567], [0.424, 7.746, 16.58], [9.256, 2.257, 9.963], [3.076, 2.492, 6.35], [5.827, 1.722, 12.652], [9.193, 5.894, 10.636], [6.43, 4.784, 8.995], [4.706, 0.548, 15.933], [9.149, 4.119, 8.008], [0.181, 9.03, 17.565], [2.651, 0.53, 7.886], [1.883, 8.937, 12.503], [9.586, 7.378, 6.994], [9.504, 0.503, 5.569], [8.792, 3.213, 5.569], [6.974, 1.133, 5.379], [5.286, 2.265, 11.238], [6.045, 9.573, 6.724], [1.774, 10.096, 13.634], [5.433, 1.809, 7.266], [8.686, 4.574, 6.514], [9.446, 0.168, 11.64], [8.075, 10.141, 12.3], [1.816, 2.508, 12.47], [1.196, 0.878, 8.519], [7.272, 1.016, 12.534], [10.424, 8.464, 6.097], [8.768, 2.465, 22.058], [10.136, 5.402, 20.668], [2.759, 4.933, 21.263], [9.958, 1.079, 15.656], [10.427, 1.062, 23.832], [3.291, 3.09, 21.499], [5.13, 7.108, 21.899], [3.538, 8.886, 20.619], [2.964, 0.514, 16.881], [10.397, 3.455, 21.31], [10.56, 7.428, 20.639], [6.962, 7.046, 21.072], [6.927, 4.841, 25.221], [1.117, 2.971, 19.646], [5.178, 8.793, 25.586], [5.629, 7.978, 17.3], [5.179, 7.425, 24.115], [5.537, -0.169, 21.89], [3.423, 3.591, 23.635], [6.927, 6.309, 23.826], [10.43, 3.59, 23.638], [10.427, 4.84, 25.224], [3.425, 1.062, 23.83], [3.467, 6.666, 20.64], [5.174, 3.544, 25.586], [1.68, 8.79, 25.587], [8.974, 3.106, 19.773], [10.426, 6.31, 23.831], [9.828, 3.03, 14.996], [1.679, 3.543, 25.598], [1.676, 0.733, 25.648], [8.677, 0.736, 25.646], [1.557, 9.82, 17.777], [8.673, 5.988, 25.645], [6.934, 3.589, 23.638], [5.178, 0.734, 25.64], [4.325, 2.869, 19.739], [5.178, 2.175, 24.114], [6.934, 8.838, 23.632], [1.744, 6.378, 17.343], [1.676, 7.425, 24.112], [1.676, 5.986, 25.645], [8.678, 7.427, 24.113], [0.293, 4.607, 14.205], [3.262, 7.146, 16.416], [6.607, 8.805, 19.878], [8.778, 7.572, 21.736], [1.68, 7.578, 21.932], [10.427, 10.087, 25.218], [7.723, 2.108, 18.191], [5.107, 5.05, 16.684], [7.477, 5.127, 21.105], [3.429, 6.31, 23.83], [6.929, 10.09, 25.217], [10.429, 8.839, 23.631], [0.618, 9.611, 20.803], [7.047, 3.153, 21.282], [10.454, 5.017, 18.104], [1.676, 2.178, 24.122], [8.679, 2.179, 24.119], [3.426, 10.086, 25.217], [8.682, 3.544, 25.596], [2.134, 1.043, 13.062], [1.488, 2.353, 22.064], [3.426, 4.839, 25.222], [6.931, 1.061, 23.827], [7.724, 6.767, 19.014], [5.179, 5.987, 25.648], [8.68, 8.793, 25.588], [8.621, 4.94, 19.037], [3.426, 8.838, 23.63], [8.19, 4.025, 17.184], [5.214, 2.579, 22.02], [4.537, 6.27, 14.106], [1.753, 7.027, 19.333], [3.159, 0.846, 20.997], [8.296, 6.914, 13.008], [9.496, 9.831, 16.774], [7.196, 0.026, 17.916], [9.315, 7.789, 14.555], [6.987, 5.254, 14.937], [7.386, 3.492, 15.285], [7.876, 1.636, 15.766], [6.082, 2.893, 13.772], [1.326, 4.761, 16.028], [2.632, 4.708, 18.179], [9.85, 8.416, 18.872], [6.869, 1.475, 20.007], [5.166, 0.091, 20.178], [1.086, 3.284, 17.663], [9.544, 6.063, 15.237], [7.522, 8.626, 17.984], [2.192, 9.798, 21.812], [4.337, 0.081, 18.511], [9.813, 1.9, 17.584], [0.562, 6.863, 13.357], [4.765, 5.875, 19.425], [3.031, 2.342, 17.634], [1.36, 1.548, 16.065], [6.738, 3.841, 19.192], [7.808, 7.822, 16.105], [0.255, 2.407, 12.045], [4.745, 3.994, 18.226], [5.185, 7.014, 15.58]]}, "run_times": ["melt and quench of 2 cells with the learned potential PET-MAD, 64 runs (176 atoms): 2,322 to 5,152 s each on 4 vCPUs (AMD EPYC, Intel Xeon).", "r²SCAN relaxation, 127 runs (176 atoms): 468 to 9,899 s each on 16 vCPUs (AMD EPYC, Intel Xeon).", "HSE06 single point, 4 runs (176 atoms): 691 to 1,403 s each on 16 vCPUs (AMD EPYC, Intel Xeon)."]}